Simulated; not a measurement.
{"formula": "Ca2Cu3Zn", "space_group": "Fmmm", "property": "electric field gradients and quadrupole couplings", "method": {"name": "r²SCAN", "program": "dft", "known_error": "In our tests on 74 crystals, 83 quadrupole couplings of various elements lay typically 10% from the measured ones, and within 25% four times in five, though small ones can be far off."}, "notes": ["The gradients are for atoms at rest. Vzz is the tensor's principal value of largest size. A coupling is the size of eQVzz/h, for the isotope's tabulated quadrupole moment Q (Stone, IAEA, INDC(NDS)-0833, 2021). A site's number counts its element's sites in the structure's order."], "caution": "Some of these results are doubtful; see the notes after them.", "values": {"sites": {"Ca1": {"Vzz_1e21_V_per_m2": -1.21, "asymmetry": 0.01, "isotope": "43Ca", "quadrupole_coupling_size_MHz": 1.2, "highest_NQR_line_MHz": 0.257}, "Ca2": {"Vzz_1e21_V_per_m2": -1.6, "asymmetry": 0.1, "isotope": "43Ca", "quadrupole_coupling_size_MHz": 1.58, "highest_NQR_line_MHz": 0.337}, "Cu1": {"Vzz_1e21_V_per_m2": 3.34, "asymmetry": 0.22, "Vzz_axis": "along a", "isotope": "63Cu", "quadrupole_coupling_size_MHz": 17.8, "highest_NQR_line_MHz": 8.96}, "Cu2": {"Vzz_1e21_V_per_m2": 3.8, "asymmetry": 0.17, "Vzz_axis": "along a", "isotope": "63Cu", "quadrupole_coupling_size_MHz": 20.2, "highest_NQR_line_MHz": 10.2}, "Zn": {"Vzz_1e21_V_per_m2": 6.23, "asymmetry": 0.03, "isotope": "67Zn", "quadrupole_coupling_size_MHz": 18.4, "highest_NQR_line_MHz": 5.51}}}, "structure": {"cell": {"a": 7.88, "b": 8.405, "c": 14.506}, "sites": [["Ca", "8f", 0.25, 0.25, 0.25], ["Ca", "8g", 0.2472, 0, 0], ["Cu", "8i", 0, 0, 0.1651], ["Cu", "16m", 0, 0.2483, 0.0829], ["Zn", "8i", 0, 0, 0.3333]], "relaxed_in": "r²SCAN", "starting_structure": "a calculated one from the Alexandria database"}, "ground_state": {"method": "r²SCAN", "program": "dft", "energy_above_hull_meV_per_atom": 46, "magnetic_order": "none"}, "notes_on_the_results": {"notes": ["By Löwdin's projections, Cu1's d orbitals hold 9.80 electrons, and dxy + dx²−y² − (dxz + dyz)/2 − dz² is −0.02, with z along the axis of Vzz; Cu2's d orbitals hold 9.80 electrons, and dxy + dx²−y² − (dxz + dyz)/2 − dz² is −0.02, with z along the axis of Vzz. These counts move charge from anions to cations, so they compare only between sites with like neighbours, and to about 0.03 electron. A positive imbalance makes Vzz more positive, but uneven p orbitals, which aren't counted, often outweigh it.", "At Ca1, Ca2 and Zn, a coarser mesh of k-points may change the gradient by up to a quarter, or by 0.04 × 10²¹ V/m² where it is small."]}, "run_times": {"this_property": ["r²SCAN single point with electric field gradients, 2 runs (12 atoms): 10 s (400 k-points) and 18 s (864 k-points) on 16 vCPUs (AMD EPYC).", "r²SCAN single point (12 atoms, 400 k-points): 12 s on 16 vCPUs (AMD EPYC).", "Together these used 11 vCPU-minutes."]}}